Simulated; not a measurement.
{"formula": "ZrFe4P12", "space_group": "Im-3", "property": "Bader charges", "method": {"name": "r²SCAN, with Bader's analysis of the density", "program": "our DFT code", "known_error": "In our tests on over 100 crystals, our DFT code's and VASP's mean charges of an element differed by 0.01 e in the median, and by about 0.3 e at most, in perchlorates, where our DFT code's match a calculation with all the electrons."}, "notes": ["A Bader charge is not an oxidation state: in a salt it's usually smaller, and in an alloy it also counts how the atoms share the space.", "Our own script averages the atoms' charges, and gives any maximum of the density on a bond between two like atoms of a non-metal or metalloid to those atoms.", "Electrons between the atoms, as in an electride, count as an atom's unless the density has a maximum there.", "The remaining notes are on the crystal's structure and ground state.", "r²SCAN puts the magnetic metals Cr, Fe and Co too low in energy beside many of their compounds, so one that has been made can seem unstable, most of all where that element is among its competing phases."], "values": {"mean_charges_e": {"Zr": 1.89, "Fe": 0.25, "P": -0.24}, "mean_basin_volumes_Å3": {"Zr": 13.4, "Fe": 9.8, "P": 14.8}}, "structure": {"cell": {"a": 7.72}, "sites": [["Zr", "2a", 0, 0, 0], ["Fe", "8c", 0.25, 0.25, 0.25], ["P", "24g", 0, 0.1485, 0.3479]], "relaxed_in": "r²SCAN", "starting_structure": "a calculated one from the Alexandria database"}, "ground_state": {"method": "r²SCAN", "program": "our DFT code", "energy_above_hull_meV_per_atom": 68, "magnetic_order": "none"}, "run_times": {"this_property": ["Our DFT code, r²SCAN single point with Bader charges (17 atoms, 8×8×8 k-mesh): 90 s on 4 vCPUs (Intel Xeon)."]}}